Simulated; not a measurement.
{"formula": "Ba2CaAu2", "space_group": "P4/mbm", "property": "relaxed structure and formation energy", "method": {"name": "r²SCAN", "program": "dft", "known_error": "On alloys and other crystals with few anions or none in our tests, it missed measured formation enthalpies by 0.05 eV per atom and volumes by 1.5% on average. Its competing phases and elements may have used any of our builds. Put on one zero, their energies agreed within 0.13 meV per atom in nine of ten, but about one magnetic run in fifty ended in another state."}, "notes": ["A learned potential took the relaxation's first steps, and DFT finished it. No distortion of lower symmetry was looked for, except any that an order of spins or orbitals brings, so the crystal may be unstable against one.", "The values with spin–orbit coupling rest on a further run, with no atom moved. All the others leave it out.", "The hull is built from a list of measured and predicted phases of these elements, in the same method. Most of those were relaxed by a learned potential and then loosely by DFT, which in a few left the potential's cell as it was.", "In our tests the cohesive energies of 22 transition metals missed by 0.4 eV per atom on average, and a compound carries its elements' errors in proportion.", "The states at the Fermi level are averaged over about 0.1 eV.", "The formation energy is relative to bcc Ba, fcc Ca and fcc Au.", "Our list of phases has no other structure of this formula, so none was compared."], "structure": {"cell": {"a": 8.624, "c": 4.625}, "sites": [["Ba", "4g", 0.1577, 0.6577, 0], ["Ca", "2b", 0, 0, 0.5], ["Au", "4h", 0.3536, 0.8536, 0.5]], "relaxed_in": "r²SCAN", "before_relaxation": {"source": "a calculated one from the Open Quantum Materials Database", "space_group": "P4/mbm", "cell": {"a": 8.584, "c": 4.688}, "sites": [["Ba", "4g", 0.1614, 0.6614, 0], ["Ca", "2b", 0, 0, 0.5], ["Au", "4h", 0.3589, 0.8589, 0.5]]}}, "values": {"formation_energy_eV_per_atom": -0.663, "energy_above_hull_meV_per_atom": 32, "cohesive_energy_eV_per_atom": 3.26, "band_gap_eV": 0.0, "states_at_fermi_level_per_eV_per_atom": 0.73, "unenhanced_sommerfeld_coefficient_mJ_per_K2_per_mol_of_atoms": 1.71, "density_g_per_cm3": 6.84, "volume_Å3_per_atom": 34.39, "magnetic_order": "none", "formation_energy_with_spin_orbit_eV_per_atom": -0.66, "band_gap_with_spin_orbit_eV": 0.0, "states_at_fermi_level_with_spin_orbit_per_eV_per_atom": 0.78, "dimensions_of_bonding": 3, "is_polar": false, "nearest_neighbours_Å": {"Ca–Au": 3.3, "Ba–Au": 3.32}, "neighbours": {"Ba": "6 Au (2 at 3.32 and 4 at 3.50 Å), 1 Ba at 3.85 Å and 4 Ca at 3.99 Å", "Ca": "4 Au at 3.30 Å and 8 Ba at 3.99 Å [distorted cuboctahedron]", "Au": "2 Ca at 3.30 Å, 6 Ba (2 at 3.32 and 4 at 3.50 Å) and 1 Au at 3.57 Å"}, "lowest_mixture_of_other_formulas": [{"formula": "Ba2Ca3Au4", "space_group": "P2_1/c", "share_of_atoms": 0.6, "formation_energy_eV_per_atom": -0.783, "structure_is_from": "Alexandria"}, {"formula": "Ba2Au", "space_group": "Fd-3m", "share_of_atoms": 0.4, "formation_energy_eV_per_atom": -0.562, "structure_is_from": "Alexandria"}], "energy_above_that_mixture_meV_per_atom": 32}, "notes_on_the_results": {"notes": ["The relaxed crystal is itself among the listed phases, one from OQMD.", "No lower state came from starting with parallel spins."]}, "run_times": {"relaxation_and_ground_state": ["The learned potential PET-MAD, first guess at the structure, which DFT may not use (10 atoms): 17 s on 4 vCPUs (AMD EPYC).", "r²SCAN single point, 5 runs (10 atoms): from 10 s (90 k-points, light settings) to 26 s (90 k-points, spin-polarised, light settings) on 4 vCPUs (AMD EPYC), summing to 97 s.", "r²SCAN relaxation (10 atoms, 108 k-points, 4 steps): 9 s on 16 vCPUs (AMD EPYC).", "r²SCAN single point with band energies (10 atoms, 160 k-points, bands at 88 k-points): 14 s on 16 vCPUs (AMD EPYC).", "r²SCAN single point with density of states (10 atoms, 64 k-points, 512-point k-mesh for the density of states): 32 s on 4 vCPUs (AMD EPYC).", "r²SCAN+SOC single point with density of states (10 atoms, 64 k-points, 512-point k-mesh for the density of states): 31 s on 16 vCPUs (AMD EPYC).", "Together these used 24 vCPU-minutes."]}}